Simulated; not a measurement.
{"formula": "NaLi2Ru6O12", "space_group": "P-6", "property": "surface energy and work function", "of": {"face": "(1 2 -3 0)", "terminations": ["Na, with O at 0.44 Å, O (out of RuO) at 0.85 Å, Ru (out of LiRuO) at 0.98 Å, 2 O at 1.61 Å, O at 1.94 Å, LiRu at 2.10 Å, RuO (out of RuO2) at 2.27 Å and O at 2.44 Å beneath it as cut", "O (out of RuO2), with LiO (out of LiRuO) at 1.25 Å, Ru (out of RuO) at 1.45 Å, O at 1.61 Å, O at 1.70 Å, Ru at 2.22 Å and Ru at 2.47 Å beneath it as cut"]}, "method": {"name": "r²SCAN on a slab", "program": "dft"}, "notes": ["The cut isn't flat, but goes round some atoms.", "The slab's two sides differ, so its energy and stress are their means, and any pair of numbers is in the order of the terminations.", "The slab is bare and stoichiometric. A learned potential (PET-OMat) chose its cut and starting positions, from which r²SCAN relaxed it, with its middle held.", "The remaining notes are on the crystal's structure and ground state.", "Without a U, r²SCAN can turn an insulating oxide or halide with moments into a metal.", "r²SCAN can give a metal moments that are too large, or that the real one lacks, and can choose the wrong order."], "caution": "Some of these results are doubtful; see the notes after them.", "structure": {"cell": {"a": 9.425, "c": 2.743}, "sites": [["Na", "1a", 0, 0, 0], ["Li", "1c", "1/3", "2/3", 0], ["Li", "1f", "2/3", "1/3", 0.5], ["Ru", "3j", 0.0151, 0.3535, 0], ["Ru", "3k", 0.3608, 0.346, 0.5], ["O", "3j", 0.1112, 0.8061, 0], ["O", "3j", 0.5463, 0.4122, 0], ["O", "3k", 0.1323, 0.5382, 0.5], ["O", "3k", 0.2804, 0.103, 0.5]], "relaxed_in": "r²SCAN", "starting_structure": "a calculated one from the Materials Project", "slab": {"atoms": 84, "thickness_A": 12.3, "surface_cell": {"a": 2.74, "b": 24.94, "gamma": 90.0}}}, "values": {"mean_surface_energy_J_per_m2": null, "work_function_eV": null}, "ground_state": {"method": "r²SCAN", "program": "dft", "energy_above_hull_meV_per_atom": 46, "magnetic_order": "ferrimagnetic"}, "notes_on_the_results": {"notes": ["The slab, or the cell that it's set against, may not have kept the crystal's state of spins and orbitals. So its figures are unreliable, and none is given as a value.", "The cut breaks 11.7 Na–O (2.52 to 2.69 Å), 8.8 Li–O (2.14 to 2.15 Å) and 8.8 Ru–O (1.95 to 2.05 Å) bonds per nm², for the two new faces together.", "The remaining notes are on the crystal's structure and ground state.", "The crystal's relaxation moved far from the starting structure.", "The crystal's relaxation began in space group P-3 with 21 atoms in the primitive cell, and didn't keep that symmetry.", "Another structure of this formula, one from the Materials Project in space group P-1, lies 33 meV per atom below the crystal.", "The ground state leaves out spin–orbit coupling, which is strong on Ru, and can change or remove the moments, and with them the order and any gap."], "on_the_method": {"known_error": "None applies, since it gives no value."}}, "run_times": {"this_property": ["The learned potential PET-OMat, first guess at the structure, which DFT may not use (21 atoms): 16 s on 4 vCPUs (AMD EPYC).", "The learned potential PET-OMat, screening and relaxations of candidate slabs, 5 runs: from 91 s (at most 96 atoms, 1 face) to 5.7 min (at most 96 atoms, 6 faces) on 16 vCPUs, summing to 15 min.", "r²SCAN relaxation in a fixed cell, 6 runs (spin-polarised, cell with vacuum): from 7.7 min (63 atoms, 42 k-points, 6 steps) to 37 min (84 atoms, 28 k-points, 19 steps) on 16 vCPUs, summing to 86 min.", "r²SCAN single point, 10 runs (spin-polarised): from 3.7 min (21 atoms, 960 k-points) to 18 min (84 atoms, 60 k-points, cell with vacuum) on 16 vCPUs (AMD EPYC), summing to 79 min.", "Together these used 48 vCPU-hours.", "These runs were for 6 cuts of its faces together."]}}